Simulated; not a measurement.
{"material": "amorphous Si₄O₅N₂", "defect": "interstitial N", "method": "These results are calculated by density functional theory, in the hybrid HSE06 unless a key names another functional. The film is modelled by 6 periodic cells, with no surface, which were chosen from 32 for a low energy, a wide gap and few dangling bonds. First learned NEP potentials quenched them from the melt at about 4 K/ps and a chosen density, with springs against gas molecules, and the learned PET-MAD-S 1.6 annealed those. r²SCAN then aged each by keeping whichever of over 100 local disturbances lowered it, and r²SCAN+rVV10 relaxed it to zero stress. Plain r²SCAN then relaxed its atoms once more. Each site is a random hollow of a cell. The film only relaxes about the defect, and isn't melted or annealed with it. The search can move the defect by a bond or more, and to another place at each charge. Our plane-wave PAW DFT code relaxed each charge at fixed volume and spin, first in r²SCAN (500 eV) from distorted starts and from the neighbouring charges' structures, and then in HSE06 (450 eV) from the best of those, at the k-point (¼, ¼, ¼), with Γ too for the band edges. Spin–orbit coupling and zero-point motion are left out. Charged cells have Kumagai and Oba's correction, and vertical levels that of Gake et al., both in our own code, with the film's dielectric constants from perturbation theory in r²SCAN, at Γ in one to three of its cells.", "known_error": "In our tests, mostly on vacancies, H and main-group guests in oxides and nitrides, a site's thermodynamic level in HSE06 moved by 0.05 eV in VASP at the same structures (root mean square), by 0.2 in a cell four times as large, and by 0.2 with 60% more starts, which moved a mean of six sites by 0.1. Most hardly moved, and a few by 1 eV or more. Those starts moved HSE06's vertical levels by 0.4 eV, and formation energies in both HSE06 and r²SCAN by 0.2, apart from two sites in Si₃N₄. Where we compared them, HSE06's gaps of such cells lay from about 1.5 eV under measured ones (SiO₂ and AlN) to about 1 over (Nb₂O₅), so whether a level near an edge is in a real film's gap isn't settled.", "check_against_measurements": "We found no measured level of an identified defect in an amorphous nitride. In HSE06, eleven vertical levels in amorphous oxides were 0.9 eV from measured absorption, photoemission and detrapping energies (root mean square), which misses our bar of 0.6, though an absorption also has the attraction that these leave out. The error in a change was 1.2 eV, against 2.1 for predicting none. HSE06's thermodynamic levels in two silicate glasses failed against redox potentials in melts: under 80% of pairs were in order, and changes were worse than predicting none. A melt compensates each charge and these cells don't, and the errors follow the defect's charge, by about 1 eV for each unit.", "warnings": ["Some of these results are doubtful; see the notes after them."], "definitions": "A level is the Fermi level at which two relaxed charges are equal in energy, whatever barrier lies between them. A vertical level keeps the atoms of its first charge, and has no attraction between electron and hole. Each method's edges are its own highest filled and lowest empty levels of the same cell with nothing added. They can be tail states, and they and the film's own traps can lie on the miscoordinated atoms that a fast quench leaves. U is the level at which a charge gains an electron less that at which it loses one. It is given only at sites where every carrier is on or beside the defect, so its mean needn't be the difference of the mean levels. A carrier counts as spread if under about half of it lies in a sphere of 15 atoms' volume. So small a cell can't hold a shallow, hydrogen-like state. A state with no unpaired electron is spin-restricted. Each method has its own state of each charge, which is the lowest that it found, except that one with a spread carrier has to be 0.7 eV lower to count, and one with a carrier trapped elsewhere 0.5 eV. Charges that weren't tried can be lower, as the film itself can trap further carriers. A bond is any contact within 0.45 Å of the covalent radii's sum that no third atom bridges at over 80°. Formation energies have the Fermi level at the method's own valence edge, and exchange atoms with N₂ molecules. They leave out what the glass itself gained, where undoing the defect shows a gain. An atom's spin or share is that in its Voronoi cell.", "charges_tried": ["+1", "0", "−1", "−2"], "charges_left_out_as_too_large_for_the_cell": ["−3"], "site": "1 of 6", "place_angstrom": [7.21, 3.83, 4.23], "the_host_cells_atoms_by_number_of_bonds_in_r2scan": {"N": {"3": 20}, "O": {"2": 50}, "Si": {"4": 40}}, "structure_before_relaxing_made_from_the_r2scan_host": {"lattice_angstrom": [[11.574, -0.04, 0.203], [-0.044, 11.236, -0.075], [0.204, -0.074, 11.599]], "positions_angstrom": {"N1": [2.67, 6.9, 1.96], "N2": [1.54, 3.91, 9.04], "N3": [3.67, 4.65, 10.01], "N4": [10.98, 0.37, 2.3], "N5": [0.62, 5.3, 3.11], "N6": [0.27, 7.25, 7.81], "N7": [1.15, 5.14, 0.28], "N8": [6.5, 8.74, 4.16], "N9": [10.29, 5.96, 1.54], "N10": [2.75, 3.07, 4.61], "N11": [1.92, 1.65, 2.44], "N12": [7.87, 10.14, 11.27], "N13": [1.7, 2.28, 6.72], "N14": [1.36, 7.11, 5.52], "N15": [8.42, 1.54, 7.54], "N16": [3.26, 4.47, 2.18], "N17": [1.49, 9.8, 2.0], "N18": [11.43, 2.34, 4.51], "N19": [8.1, 7.32, 2.9], "N20": [2.43, 0.16, 0.03], "O21": [5.03, 6.6, 9.18], "O22": [5.14, 10.23, 11.0], "O23": [9.09, 9.21, 4.62], "O24": [10.49, 8.68, 2.41], "O25": [7.11, 7.86, 7.9], "O26": [2.79, 9.64, 9.6], "O27": [0.71, 4.52, 5.67], "O28": [4.56, 1.7, 6.12], "O29": [4.95, 10.43, 5.58], "O30": [8.1, 6.98, 5.73], "O31": [11.71, 1.29, 11.48], "O32": [6.52, 8.1, 10.41], "O33": [8.93, 1.25, 0.52], "O34": [4.67, 2.24, 2.72], "O35": [6.33, 2.94, 8.44], "O36": [5.36, 6.6, 2.75], "O37": [9.65, 4.29, 3.81], "O38": [0.66, 7.75, 0.39], "O39": [8.67, 1.97, 4.79], "O40": [6.57, 4.82, 10.17], "O41": [9.39, 6.57, 8.12], "O42": [7.19, 5.27, 7.56], "O43": [3.96, 11.08, 2.03], "O44": [6.07, 8.76, 1.37], "O45": [10.72, 8.95, 6.55], "O46": [6.19, 0.11, 3.42], "O47": [8.95, 7.99, 0.44], "O48": [11.11, 3.14, 2.02], "O49": [4.96, 9.07, 8.33], "O50": [9.83, 3.55, 6.44], "O51": [6.29, 0.99, 0.99], "O52": [2.81, 6.11, 7.8], "O53": [3.79, 3.86, 7.25], "O54": [8.78, 3.76, 8.95], "O55": [-0.03, 10.13, 4.14], "O56": [10.63, 6.48, 5.3], "O57": [3.46, 11.07, 7.55], "O58": [9.87, 8.58, 9.67], "O59": [10.29, 10.28, -0.01], "O60": [2.61, 8.63, 7.2], "O61": [1.62, 1.22, 9.22], "O62": [2.36, 2.65, 11.34], "O63": [7.38, 11.01, 5.55], "O64": [10.97, 2.32, 8.45], "O65": [6.02, 0.39, 7.92], "O66": [7.38, 1.24, 10.1], "O67": [10.99, 6.29, 10.4], "O68": [3.18, 8.76, 0.27], "O69": [9.99, 0.11, 6.04], "O70": [4.81, 6.0, 0.34], "Si71": [4.82, 0.29, 6.83], "Si72": [9.46, 7.47, 1.89], "Si73": [10.55, 7.19, 9.12], "Si74": [10.32, 9.93, 5.36], "Si75": [7.99, 6.66, 7.31], "Si76": [7.72, 0.6, 11.55], "Si77": [11.48, 6.28, 0.26], "Si78": [3.31, 2.71, 6.21], "Si79": [10.71, 4.64, 2.61], "Si80": [1.83, 5.39, 1.9], "Si81": [1.97, 8.3, 1.23], "Si82": [9.33, 9.21, 11.08], "Si83": [0.55, 5.83, 4.74], "Si84": [7.03, 1.47, 8.54], "Si85": [4.16, 6.0, 1.83], "Si86": [5.09, 5.49, 10.39], "Si87": [9.56, 2.81, 7.87], "Si88": [7.22, 4.23, 8.8], "Si89": [0.19, 1.89, 2.67], "Si90": [10.39, 0.54, 0.69], "Si91": [3.44, 9.58, 8.15], "Si92": [3.52, 10.02, 10.98], "Si93": [2.18, 4.1, 10.68], "Si94": [6.43, 7.84, 2.67], "Si95": [6.4, 9.29, 11.47], "Si96": [2.42, 0.09, 1.76], "Si97": [11.45, 9.98, 2.73], "Si98": [1.88, 7.21, 7.16], "Si99": [5.89, 7.92, 8.93], "Si100": [1.03, 2.44, 8.3], "Si101": [5.31, 0.81, 2.28], "Si102": [11.34, 7.48, 6.39], "Si103": [2.99, 4.64, 8.42], "Si104": [8.55, 0.85, 5.99], "Si105": [1.13, 3.0, 5.26], "Si106": [1.7, 1.26, 10.84], "Si107": [8.04, 8.01, 4.49], "Si108": [6.23, 10.35, 4.61], "Si109": [3.19, 2.88, 2.95], "Si110": [9.87, 3.07, 4.88], "N111": [7.21, 3.83, 4.23]}}, "gap_in_hse06_ev": 5.95, "gap_in_r2scan_ev": 4.99, "levels": [{"charges": "+1/0", "above_valence_edge_in_hse06_ev": 1.88, "below_conduction_edge_in_hse06_ev": 4.07, "above_valence_edge_in_r2scan_ev": 1.15}, {"charges": "0/−1", "above_valence_edge_in_hse06_ev": 3.79, "below_conduction_edge_in_hse06_ev": 2.16, "above_valence_edge_in_r2scan_ev": 3.21}, {"charges": "−1/−2", "above_valence_edge_in_hse06_ev": 4.59, "below_conduction_edge_in_hse06_ev": 1.36, "above_valence_edge_in_r2scan_ev": 3.52}], "vertical_levels": [{"from_charge": "+1", "to_charge": "0", "above_valence_edge_in_hse06_ev": 3.5, "below_conduction_edge_in_hse06_ev": 2.44}, {"from_charge": "0", "to_charge": "+1", "above_valence_edge_in_hse06_ev": 0.22, "below_conduction_edge_in_hse06_ev": 5.73}, {"from_charge": "0", "to_charge": "−1", "above_valence_edge_in_hse06_ev": 5.35, "below_conduction_edge_in_hse06_ev": 0.6}], "u_by_charge_in_hse06_ev": {"0": 1.91, "−1": 0.8}, "states_in_hse06": [{"charge": "+1", "unpaired_electrons": 0, "carriers": "on or beside the defect", "lowest_of_the_charges_tried_at_fermi_levels": "below 1.88 eV", "formation_energy_in_hse06_ev": 1.1, "formation_energy_in_r2scan_ev": 1.71, "correction_included_in_hse06_ev": 0.39, "bonds_of_the_added_N": "N at 1.24, Si at 1.79 Å", "N_atoms_that_moved_over_1.2_angstrom_and_may_have_moved_the_defect": 1, "new_bonds_between_anions": ["N10–N111 at 1.24 Å"], "unpaired_electrons_tried_in_either_method": [0, 2], "starts": {"HSE06": 1, "r²SCAN": 25}, "largest_force_ev_per_angstrom": 0.013, "relaxed_positions_of_atoms_that_moved_over_0.15_angstrom": {"N3": [3.6, 4.83, 10.19], "N10": [2.74, 3.11, 4.28], "N13": [1.89, 2.39, 6.74], "N16": [3.24, 4.52, 2.0], "O27": [0.92, 4.51, 5.62], "O28": [4.69, 1.72, 6.43], "O34": [4.61, 2.25, 2.41], "O46": [6.09, 0.22, 3.48], "O53": [3.98, 3.92, 7.67], "O56": [10.62, 6.34, 5.37], "O65": [6.16, 0.29, 8.03], "O70": [4.94, 6.09, 0.37], "Si71": [4.93, 0.23, 6.98], "Si78": [3.57, 2.82, 6.62], "Si103": [3.0, 4.81, 8.59], "Si109": [3.14, 2.89, 2.51], "N111": [3.75, 3.38, 4.94]}}, {"charge": "0", "unpaired_electrons": 1, "carriers": "on or beside the defect", "lowest_of_the_charges_tried_at_fermi_levels": "above 1.88 eV and below 3.79 eV", "formation_energy_in_hse06_ev": 2.98, "formation_energy_in_r2scan_ev": 2.86, "bonds_of_the_added_N": "N at 1.37, Si at 1.73 Å", "N_atoms_that_moved_over_1.2_angstrom_and_may_have_moved_the_defect": 1, "new_bonds_between_anions": ["N10–N111 at 1.37 Å"], "atoms_with_most_spin": [{"atom": "N111", "spin": 0.66}, {"atom": "N10", "spin": 0.24, "from_the_added_atom_angstrom": 1.4, "bonds": "N at 1.37, Si at 1.73, Si at 1.75 Å"}], "other_minima": [{"uncorrected_energy_over_this_in_hse06_ev": 1.63, "unpaired_electrons": 1, "carriers": "some trapped elsewhere in the film"}], "unpaired_electrons_tried_in_either_method": [1, 3], "starts": {"HSE06": 2, "r²SCAN": 28}, "largest_force_ev_per_angstrom": 0.013, "relaxed_positions_of_atoms_that_moved_over_0.15_angstrom": {"N3": [3.59, 4.84, 10.22], "N10": [2.66, 3.13, 4.3], "N13": [1.87, 2.45, 6.74], "N16": [3.24, 4.52, 2.02], "O28": [4.61, 1.76, 6.29], "O34": [4.61, 2.25, 2.48], "O53": [3.99, 3.81, 7.77], "O70": [4.94, 6.09, 0.39], "Si78": [3.54, 2.93, 6.52], "Si103": [3.01, 4.75, 8.61], "Si109": [3.13, 2.9, 2.66], "N111": [3.62, 3.79, 5.02]}}, {"charge": "−1", "unpaired_electrons": 0, "carriers": "on or beside the defect", "lowest_of_the_charges_tried_at_fermi_levels": "above 3.79 eV and below 4.59 eV", "formation_energy_in_hse06_ev": 6.77, "formation_energy_in_r2scan_ev": 6.07, "correction_included_in_hse06_ev": 0.24, "bonds_of_the_added_N": "O at 1.45, Si at 1.72, Si at 1.76 Å", "N_atoms_that_moved_over_1.2_angstrom_and_may_have_moved_the_defect": 1, "new_bonds_between_anions": ["O34–N111 at 1.45 Å"], "other_minima": [{"uncorrected_energy_over_this_in_hse06_ev": 0.07, "unpaired_electrons": 0}], "unpaired_electrons_tried_in_either_method": [0, 2], "starts": {"HSE06": 3, "r²SCAN": 27}, "largest_force_ev_per_angstrom": 0.016, "relaxed_positions_of_atoms_that_moved_over_0.15_angstrom": {"N1": [2.32, 7.2, 2.26], "N7": [1.25, 5.29, 0.29], "N17": [1.44, 9.99, 1.94], "N20": [2.54, 0.27, 0.03], "O21": [5.02, 6.59, 9.37], "O34": [5.59, 3.65, 2.35], "O36": [5.56, 6.32, 2.75], "O38": [0.61, 7.93, 0.23], "O43": [3.94, 11.3, 2.13], "O44": [6.08, 8.58, 1.36], "O46": [6.25, 0.09, 3.28], "O66": [7.37, 1.12, 10.0], "O70": [4.98, 5.61, 0.42], "Si80": [1.92, 5.65, 1.99], "Si81": [1.86, 8.4, 1.27], "Si85": [4.82, 5.09, 1.96], "Si94": [6.46, 7.69, 2.65], "Si101": [5.37, 0.94, 2.22], "N111": [4.74, 2.5, 2.58]}}, {"charge": "−2", "unpaired_electrons": 1, "carriers": "on or beside the defect", "lowest_of_the_charges_tried_at_fermi_levels": "above 4.59 eV", "formation_energy_in_hse06_ev": 11.35, "formation_energy_in_r2scan_ev": 9.59, "correction_included_in_hse06_ev": 1.2, "bonds_of_the_added_N": "Si at 1.65, Si at 1.66 Å", "N_atoms_that_moved_over_1.2_angstrom_and_may_have_moved_the_defect": 1, "atoms_with_most_spin": [{"atom": "O34", "spin": 0.46, "from_the_added_atom_angstrom": 2.2, "bonds": "Si at 1.59 Å"}, {"atom": "N111", "spin": 0.46}], "unpaired_electrons_tried_in_either_method": [1], "starts": {"HSE06": 2, "r²SCAN": 24}, "largest_force_ev_per_angstrom": 0.022, "relaxed_positions_of_atoms_that_moved_over_0.15_angstrom": {"N1": [2.26, 7.2, 2.28], "N5": [0.7, 5.18, 3.16], "N7": [1.26, 5.29, 0.29], "N17": [1.41, 9.98, 1.94], "O34": [5.94, 3.94, 1.91], "O36": [5.47, 6.45, 2.73], "O38": [0.6, 7.93, 0.23], "O46": [6.22, 0.0, 3.28], "Si80": [1.97, 5.63, 2.0], "Si81": [1.84, 8.4, 1.28], "Si85": [4.9, 5.14, 1.85], "N111": [4.7, 2.31, 2.79]}}], "notes_on_the_results": {"warnings": ["HSE06 often shares a hole between two O in silica, as at five of our six sites of Al there, where spin resonance finds it on one."]}}